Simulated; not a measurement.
{"conductor": "TiSi2 (C54)", "space_group": "Fddd", "boundary": "(011) twin boundary", "disorientation_deg": 88, "guest": "Cl in place of Si", "series": ["The resistance that guests add to the (011) twin boundary of TiSi2 (C54)", "The resistance that Cl adds to conductors' grain boundaries"], "method": "Landauer transmission at zero bias between two semi-infinite perfect crystals, from plane-wave PAW DFT in our DFT code, in r²SCAN, PBEsol and LAK (the meta-GGA of Lebeda, Aschebrock and Kümmel), all on one structure. The junction's potential comes from a slab of 98 atoms, with about 15 Å or more of each crystal, k-points that span 38 Å or more, a Gaussian smearing of 0.1 eV and no search for lower electronic states. The program then solved that slab again with Fermi–Dirac occupations at 300 K, on k-points that it chose for an error of 1% in the resistance (448 inequivalent ones in r²SCAN, where the table of runs counts the first run's). Each crystal's potential comes from a bulk run of its own. The plane waves fade out smoothly around 360 eV in r²SCAN, 390 eV in PBEsol and 570 eV in LAK. The conductance per area, G, is averaged over the electrons' energies at 300 K, with the atoms at rest, and is summed over 1,182 inequivalent k-points in r²SCAN, which the program refined. With G₁ and G₂ the perfect crystals' ballistic conductances, the specific resistance is 1/G − (1/G₁ + 1/G₂)/2, a formula that takes the arriving electrons' directions to be randomised. 1 fΩ m² is 10⁻¹⁵ Ω m². Those sizes and methods are of the cell with 3.53 guests per nm². The clean boundary has the same cutoffs, in its own repeat.", "structure_found_by": "The clean boundary is flat, ordered and at 0 K. 1,394 trials on interatomic potentials, ranked by the learned potential PET-MAD, proposed its forms, at the crystal's own composition. r²SCAN relaxed the best in a periodic bicrystal, whose boundaries are about 12 Å apart, and this is the lowest that ended soundly, or the simplest that ties with it. It was then set between two perfect crystals at r²SCAN's lattice, which were held at the offset of that bicrystal's grains, and r²SCAN relaxed the 19 Å between them again, in a slab with about 7 Å or more of each. At 0.88 guests per nm², a learned potential proposed the guest's sites, r²SCAN relaxed 2 of them, and the lowest sound one was taken. Each denser cell starts from that site in a smaller repeat, with no new search, so it needn't be the lowest form at its coverage, and whether it would form wasn't calculated. Every cell was relaxed as a bicrystal with guests at one of its two boundaries, whose grains could part and slide, and then between perfect crystals as the clean one was. The guests are an ordered array, and not a random one. The dilute guest had no moment over 0.1 μB, so no cell has spin.", "tests": "On 15 ordered grain boundaries in 11 conductors, 25 Å of each crystal in the slab changed the resistance by at most 0.5%. Relaxing a region about 10 Å thicker around each of those boundaries changed its resistance by at most 2%. As a second code, SIESTA with TBtrans repeated 200 of our smaller ordered boundaries in PBEsol, on the same structures and by the same formula. Of those, 95 had a guest, and 183 were drawn at random. It gave no result on 2 more. Our DFT code's whole resistance differed from SIESTA's by a median 1.3%, and by at most 20%. In seven null tests, in which the guest was the host's own atom in a shaken supercell, the resistance came within 1.5% of the clean boundary's, and our margin for a real change is twice that. Without the refined run, what the guests add in the main method moved by a median 0.2% of the clean boundary's resistance, and by at most 3%, in 51 cells of 19 cases. A null test at copper's coherent twin was then 3.6% off, so without that run the margin is 7% at a boundary that reflects under a tenth.", "lab_check": "We found no usable measurement of what a known amount of an impurity adds to a boundary's resistance. On elemental metals' clean boundaries this method missed its lab check, as in earlier studies, since real polycrystals resisted up to several times as much.", "the_dilute_site": {"about": "In r²SCAN, PBEsol and RPBE, on r²SCAN's structures, scaled to each method's lattice, at a fixed length and at 0 K. A negative energy favours the boundary over the guest's lowest such site in the bulk. In 20 tests, twice the area moved such an energy by about 0.04 eV on average (3 to 6% of the mean size), and by 0.2 eV at most. The lab check above isn't of these energies.", "sort": "in place of Si", "distance_from_the_boundary's_plane_A": 1.85, "segregation_energy_eV": {"r²SCAN": -0.11, "PBEsol": -0.04, "RPBE": -0.1}}, "by_coverage": [{"guests_per_nm2": 0.88, "guests'_spacing_along_their_rows_and_between_those_A": [11.2, 10.1], "doubts": ["Some of these results are doubtful; see the notes after them."], "results": {"r²SCAN": {"specific_resistance_fOhm_m2": 0.993, "conductance_per_fOhm_m2": 0.3805, "perfect_crystal's_ballistic_conductance_per_fOhm_m2": 0.612, "percent_of_channels_reflected": 37.8, "program's_estimate_of_the_k_sum's_error_in_the_conductance_percent": 0.7}, "PBEsol": {"specific_resistance_fOhm_m2": 0.944, "conductance_per_fOhm_m2": 0.3877, "perfect_crystal's_ballistic_conductance_per_fOhm_m2": 0.611, "percent_of_channels_reflected": 36.6, "program's_estimate_of_the_k_sum's_error_in_the_conductance_percent": 0.7}, "LAK": {"specific_resistance_fOhm_m2": 0.988, "conductance_per_fOhm_m2": 0.3828, "perfect_crystal's_ballistic_conductance_per_fOhm_m2": 0.616, "percent_of_channels_reflected": 37.8, "program's_estimate_of_the_k_sum's_error_in_the_conductance_percent": 0.7}}, "clean_boundary's_specific_resistance_fOhm_m2": {"r²SCAN": 0.824, "PBEsol": 0.778, "LAK": 0.81}, "added_resistance_fOhm_m2": {"r²SCAN": 0.169, "PBEsol": 0.165, "LAK": 0.178}, "added_as_percent_of_the_clean": {"r²SCAN": 21, "PBEsol": 21, "LAK": 22}, "agreement": "All 3 methods with a value have it raise the resistance, by 21% to 22%.", "in_r²SCAN": {"guest's_neighbours_within_1.25_times_its_shortest_bonds_A": {"Ti": [2.49, 2.58, 2.68, 2.69, 2.77], "Si": [2.84, 2.91, 2.92, 2.97, 2.98]}, "widening_over_the_clean_boundary_A": 0.02, "grains'_slide_from_the_start_A": 0.0, "largest_change_in_a_distance_under_3.5_A_from_the_start_A": 0.01, "guest's_Bader_charge_e": -0.82}, "notes_on_the_results": {"doubts": ["In LAK this cell or the clean one lacks the second, refined self-consistent run, so their difference is less sure."]}}, {"guests_per_nm2": 3.53, "guests'_spacing_along_their_rows_and_between_those_A": [4.8, 5.9], "results": {"r²SCAN": {"specific_resistance_fOhm_m2": 2.27, "conductance_per_fOhm_m2": 0.2561, "perfect_crystal's_ballistic_conductance_per_fOhm_m2": 0.612, "percent_of_channels_reflected": 58.1, "program's_estimate_of_the_k_sum's_error_in_the_conductance_percent": 0.7}, "PBEsol": {"specific_resistance_fOhm_m2": 2.1, "conductance_per_fOhm_m2": 0.2675, "perfect_crystal's_ballistic_conductance_per_fOhm_m2": 0.611, "percent_of_channels_reflected": 56.2, "program's_estimate_of_the_k_sum's_error_in_the_conductance_percent": 0.7}, "LAK": {"specific_resistance_fOhm_m2": 2.34, "conductance_per_fOhm_m2": 0.2525, "perfect_crystal's_ballistic_conductance_per_fOhm_m2": 0.616, "percent_of_channels_reflected": 59.0, "program's_estimate_of_the_k_sum's_error_in_the_conductance_percent": 0.7}}, "clean_boundary's_specific_resistance_fOhm_m2": {"r²SCAN": 0.824, "PBEsol": 0.778, "LAK": 0.81}, "added_resistance_fOhm_m2": {"r²SCAN": 1.45, "PBEsol": 1.32, "LAK": 1.53}, "added_as_percent_of_the_clean": {"r²SCAN": 175, "PBEsol": 170, "LAK": 188}, "agreement": "All 3 methods with a value have it raise the resistance, by 170% to 188%.", "in_r²SCAN": {"guest's_neighbours_within_1.25_times_its_shortest_bonds_A": {"Ti": [2.51, 2.62, 2.66, 2.72, 2.89], "Si": [2.75, 2.82, 2.88, 2.94, 3.01, 3.13]}, "widening_over_the_clean_boundary_A": 0.08, "grains'_slide_from_the_start_A": 0.01, "largest_change_in_a_distance_under_3.5_A_from_the_start_A": 0.19, "guest's_Bader_charge_e": -0.81}}], "the_boundary": {"about": "In r²SCAN, for the clean boundary in the periodic bicrystal. A bond joins unlike atoms within 3.47 Å. An atom is disturbed if its neighbours lie, as a root mean square, over a tenth of the shortest bond from their places in either grain.", "lattice_constants_A": [4.779, 8.228, 8.521], "energy_J_m2": 0.273, "excess_volume_A3_per_A2": 0.12, "repeat's_area_A2": 28.3, "the_boundary's_plane_is": "a mirror", "disturbed_atoms_per_nm2": 35.3, "net_bonds_missing_per_nm2": 0.0, "shortest_distances_A": {"bicrystal": {"Si–Si": 2.31, "Si–Ti": 2.48, "Ti–Ti": 3.18}, "bulk": {"Si–Si": 2.52, "Si–Ti": 2.55, "Ti–Ti": 3.19}}}, "structure_at_3.53_guests_per_nm2": {"guest's_place_among_the_atoms_between_counted_from_0": 15, "repeat_in_the_plane_A": [[4.7789, 0.0, 0.0], [0.0, 5.9227, 0.0]], "lower_crystal": {"fills_the_heights_below_A": 2.516, "vectors_A": [[-4.7789, 0.0, 0.0], [0.0, -5.9227, 0.0], [2.3894, 2.8576, 2.9596]], "atoms_A": [["Ti", 1.791, 4.339, 8.916], ["Ti", 0.596, 4.442, 5.956], ["Si", -0.598, 3.617, 2.035], ["Si", -0.598, 5.475, 3.958], ["Si", 0.596, 2.514, 3.958], ["Si", 0.596, 6.371, 7.954]]}, "atoms_between_A": [["Ti", 1.791, 4.545, 3.0], ["Ti", 2.988, 1.582, 2.996], ["Si", 4.181, 5.472, 3.956], ["Si", 0.592, 2.509, 3.948], ["Si", 3.0, 3.505, 4.987], ["Si", 1.787, 0.555, 4.973], ["Ti", 0.612, 4.435, 5.939], ["Ti", 4.201, 1.486, 5.978], ["Si", 2.982, 5.373, 6.885], ["Si", 1.81, 2.371, 6.911], ["Si", 4.095, 3.477, 7.846], ["Si", 0.652, 0.366, 7.852], ["Ti", 1.789, 4.27, 8.923], ["Ti", 3.025, 1.383, 8.998], ["Si", 4.373, 5.229, 9.864], ["Cl", 0.765, 2.191, 10.151], ["Si", 3.113, 3.396, 10.93], ["Si", 2.288, 5.795, 10.94], ["Ti", 0.657, 4.178, 12.01], ["Ti", 4.17, 1.262, 12.032], ["Si", 1.739, 0.322, 13.156], ["Si", 2.992, 3.233, 13.216], ["Si", 4.178, 5.251, 14.016], ["Si", 0.607, 2.31, 14.047], ["Ti", 3.011, 1.362, 15.041], ["Ti", 1.788, 4.354, 15.042], ["Si", 0.602, 0.443, 16.003], ["Si", 4.19, 3.408, 16.008], ["Si", 1.803, 2.396, 17.041], ["Si", 3.0, 5.358, 17.042], ["Ti", 4.193, 1.477, 17.99], ["Ti", 0.608, 4.435, 17.994], ["Si", 3.001, 3.504, 18.963], ["Si", 1.798, 0.546, 18.959], ["Si", 4.191, 5.47, 19.99], ["Si", 0.607, 2.508, 19.991], ["Ti", 2.996, 1.579, 20.955], ["Ti", 1.8, 4.54, 20.954]], "upper_crystal": {"fills_the_heights_above_A": 21.436, "vectors_A": [[4.7789, 0.0, 0.0], [0.0, 5.9227, 0.0], [-2.3894, -2.8576, 2.9596]], "atoms_A": [["Ti", 0.604, 4.439, 17.996], ["Ti", 1.799, 4.335, 15.036], ["Si", 2.994, 5.16, 11.115], ["Si", 2.994, 3.302, 13.038], ["Si", 1.799, 6.264, 13.038], ["Si", 1.799, 2.406, 17.034]]}}, "run_times": ["r²SCAN relaxation between two leads, in our DFT code, 3 runs (66 to 264 atoms): 9 to 19 s each on one H200.", "r²SCAN relaxation of a bicrystal and its third vector, in our DFT code, 2 runs (192 atoms): 12 s each on one H200.", "r²SCAN transmission in our DFT code, 3 runs (98 to 392 atoms): 120 to 925 s each on one H200.", "PBEsol transmission in our DFT code, 3 runs (98 to 392 atoms): 95 to 1,117 s each on one H200.", "transmission in our DFT code, with no result as it passed its time limit: 7,204 s on one H200.", "LAK transmission in our DFT code, in which at least one calculation stopped for want of memory (392 atoms): 659 s on 32 vCPUs (AMD EPYC).", "LAK transmission in our DFT code, 3 runs (98 to 392 atoms): 135 to 812 s each on one H200.", "r²SCAN relaxation of a bicrystal and its third vector, in our DFT code, 2 runs (48 atoms): 20 to 57 s each on 16 vCPUs (AMD EPYC)."]}